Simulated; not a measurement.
{"material": "amorphous SiO₂/largely crystalline HfO₂ with an oxide layer of 75% Ge and 25% Ca", "family": "dipole layers between amorphous silica and largely crystalline hafnia", "design": {"dopant": "Ge", "codopant": "Ca", "share": 25}, "added_cations_1e14_per_cm2": {"Ca": 1.81, "Ge": 5.44}, "method": "Learned potentials made this structure. NEP89 quenched the two films, and PET-MAD relaxed them, and then, with every mass set to 25 u, melted the middle of the stack at 5000 K, held it at 3200 K for 4.5 ps, cooled it to 1400 K in 9 ps and then to 100 K, and relaxed it. r²SCAN at 500 eV (PAW, Γ point, dipole correction) then relaxed it for up to 12 steps, towards 0.12 eV/Å. Atoms tagged 0 stayed where the potentials put them, and those tagged 2 moved as one body. The undoped stacks' and crystalline oxides' values were calculated beforehand in the DFT code, with the same PAW files. A threshold shift is the vacuum step of a blank, which is the same stack with a layer of HfO₂, less this stack's.", "check_against_measurements": "This method missed its check: for six elements, differences between mean shifts were 0.32 V off, where 0.25 was allowed and predicting no change gives 0.44. That supports a large change's direction, and not its size. The other quantities are unchecked. No measured shift was compared for Ca. No measured shift was compared for Ge.", "limits": "There is no silicon channel, gate metal or fixed charge, and the layer was put at the interface by hand. The potentials have no explicit long-range electrostatics. PET-MAD's energies favour large dipoles more than r²SCAN's do, so it probably exaggerates differences between layers. The slab's free faces can set its gap. The melt's height is fixed by an assumed volume for each oxide, which the added thickness mostly repeats.", "note": "This is one small glass. Its step scatters from glass to glass by 0.6 to 1.2 V, depending on the layer, so only the mean of many is a prediction. A state's shares are as the DFT code divides it among the atoms, and another division would give other shares.", "zero_of_the_shifts": "The blank only adds HfO₂ to HfO₂, which should shift nothing, yet its vacuum step lies 0.26 ± 0.05 V from that of the stack with no layer, for an unknown cause. So the zero of these shifts is unsure by about that much, and those from the blank were mostly more negative than the measured ones. This layer's mean shift is negative from the blank and positive from the stack with no layer, so the calculation doesn't show which way it moves a threshold.", "threshold_shift_of_all_cells_V": {"mean": -0.26, "standard_error": 0.087, "cells": 128, "mean_from_the_stack_with_no_layer": 0.005}, "r2SCAN": {"vacuum_step_hafnia_less_silica_eV": -1.051, "slab_gap_eV": 1.269, "highest_filled_state_shares": {"Si": 0.04, "O": 0.94, "Hf": 0.0, "Ca": 0.02, "Ge": 0.0}, "lowest_empty_state_shares": {"Si": 0.01, "O": 0.53, "Hf": 0.01, "Ca": 0.0, "Ge": 0.44}, "threshold_shift_V": -0.197, "largest_force_left_eV_per_angstrom": 2.644, "dopants": {"Ca": {"effective_coordination_number": 3.35, "oxygen_bond_angstrom": 2.277, "share_of_its_oxygens_on_Si": 0.62, "share_of_its_oxygens_on_Hf": 0.38}, "Ge": {"effective_coordination_number": 3.59, "oxygen_bond_angstrom": 1.75, "share_of_its_oxygens_on_Si": 0.42, "share_of_its_oxygens_on_Hf": 0.42}}, "Si_O_Si_bridges": 44, "oxygens_on_one_Si": 9, "O_O_bonds": 0}, "structure_from_the_learned_potentials": {"cell_angstrom": [10.5, 10.5, 29.0], "elements": "Si O O O O O O Si O Si O O Si O Si Si O O O O O O O Si O Si Si Si O Si O O Si O Si O O O Si Si O O O O O O Si Si O O O O O O Si Si O O O O O Si Si O O O O Si O Si O Si Hf O O Hf O O Hf Hf Hf O O Hf O O Hf O O O O O O Hf Hf O O Hf O O O O O O O O Hf O O Hf O O Hf Hf O O Hf O O O O O O Hf O Hf O O O Hf O O O Hf Hf Hf Hf O O O O O Hf Hf O O Ca O Ge O O O Ge Ge O Ge O Ge Ca O O O O Ge O O", "tags": "1110101010101110100110010101011000111110100101100001110011010011010000012111122211122211212122121112111211122212212212112221211112122121212122221111111111111111111111", "positions_angstrom": [[7.174, 3.992, 12.007], [2.545, 10.278, 11.014], [2.423, 5.176, 11.648], [4.388, 4.452, 6.125], [2.201, 7.699, 11.135], [7.135, 4.186, 6.058], [2.399, 2.244, 11.942], [8.097, 5.47, 6.434], [6.261, 2.71, 11.713], [2.338, 1.19, 5.869], [6.344, 1.076, 9.844], [5.652, 2.505, 7.502], [5.221, 7.265, 9.614], [6.73, 6.702, 9.936], [0.994, 5.311, 12.517], [0.326, 8.301, 8.494], [8.258, 7.842, 11.863], [5.387, 7.601, 8.103], [7.51, 8.94, 7.036], [6.286, 9.693, 11.896], [4.279, 7.016, 12.387], [2.685, 3.723, 7.837], [7.8, 0.941, 7.627], [0.92, 2.57, 11.252], [9.202, 10.196, 5.481], [6.332, 0.905, 11.487], [0.176, 9.542, 5.812], [3.245, 6.506, 11.294], [9.549, 5.746, 5.733], [3.133, 0.756, 12.151], [0.034, 6.562, 12.05], [5.148, 8.707, 5.841], [6.307, 1.23, 8.274], [0.181, 9.492, 7.426], [2.788, 8.925, 10.222], [6.07, 5.112, 12.506], [9.98, 8.132, 9.87], [4.154, 6.058, 10.007], [7.311, 5.324, 9.212], [5.132, 10.328, 6.097], [8.258, 3.777, 13.169], [1.743, 5.409, 5.897], [5.978, 4.854, 8.339], [0.354, 3.89, 12.05], [0.517, 6.892, 7.704], [3.548, 1.966, 9.44], [5.353, 6.308, 13.359], [0.481, 6.482, 6.13], [0.49, 7.967, 5.344], [2.345, 2.781, 5.412], [3.814, 0.568, 5.552], [4.395, 8.588, 10.12], [1.887, 8.748, 8.915], [0.006, 1.29, 11.413], [2.765, 4.144, 6.267], [6.256, 7.944, 6.772], [7.757, 4.455, 10.512], [6.394, 7.52, 13.631], [8.501, 5.274, 8.009], [4.695, 1.051, 11.947], [6.557, 0.323, 5.434], [7.849, 10.387, 6.365], [7.178, 8.667, 12.759], [10.281, 9.347, 12.306], [1.267, 0.123, 5.24], [1.074, 2.779, 9.641], [5.297, 0.058, 7.723], [2.272, 2.344, 8.583], [1.971, 1.234, 7.453], [5.749, 4.013, 6.948], [7.004, 6.656, 6.153], [9.835, 7.968, 11.526], [10.012, 2.153, 23.325], [2.394, 7.245, 16.08], [7.098, 3.873, 20.158], [0.624, 5.633, 19.578], [2.792, 0.24, 13.644], [3.614, 3.902, 23.752], [2.171, 7.401, 22.23], [4.762, 5.65, 23.318], [3.011, 3.744, 18.154], [9.81, 5.69, 17.911], [7.244, 7.39, 20.046], [10.01, 5.652, 23.334], [6.012, 5.651, 21.733], [6.054, 0.4, 23.699], [0.447, 2.138, 19.634], [1.917, 3.837, 20.081], [8.862, 7.404, 23.76], [4.663, 7.29, 19.675], [8.865, 0.409, 23.76], [1.904, 0.38, 20.082], [8.863, 3.901, 23.755], [4.76, 9.148, 23.324], [0.467, 9.07, 19.657], [0.761, 9.146, 21.748], [7.145, 2.178, 18.117], [8.563, 3.814, 17.996], [9.945, 7.297, 19.898], [0.805, 3.904, 23.698], [7.254, 5.478, 18.144], [4.663, 4.161, 19.313], [9.892, 3.924, 19.666], [3.289, 9.149, 21.936], [1.746, 9.085, 18.076], [8.685, 3.564, 15.963], [3.192, 7.532, 18.167], [8.541, 2.154, 21.936], [0.805, 0.402, 23.698], [7.427, 7.403, 22.226], [9.88, 0.344, 19.904], [3.613, 7.4, 23.751], [10.012, 9.152, 23.335], [5.967, 5.668, 19.641], [8.54, 9.155, 21.949], [3.286, 5.651, 21.935], [8.441, 0.383, 18.384], [0.768, 2.152, 21.743], [4.628, 0.516, 19.928], [7.148, 0.362, 20.064], [0.76, 5.655, 21.746], [3.292, 2.15, 21.941], [6.054, 3.907, 23.698], [5.766, 2.25, 19.532], [3.614, 0.399, 23.754], [5.628, 9.225, 19.684], [1.766, 2.148, 18.123], [4.966, 7.125, 17.027], [2.236, 5.679, 18.314], [7.428, 0.404, 22.232], [1.962, 7.482, 20.093], [8.539, 5.654, 21.945], [6.053, 7.397, 23.694], [8.53, 7.226, 18.301], [7.425, 3.904, 22.226], [3.108, 0.474, 18.403], [4.76, 2.151, 23.331], [9.565, 9.05, 18.114], [6.014, 2.157, 21.748], [2.94, 4.277, 16.211], [0.804, 7.403, 23.708], [6.014, 9.147, 21.741], [2.176, 3.9, 22.226], [2.177, 0.4, 22.227], [7.792, 7.527, 16.39], [4.242, 9.321, 18.177], [1.061, 9.194, 15.993], [8.062, 9.583, 13.818], [7.332, 0.032, 15.163], [9.631, 2.017, 18.076], [6.868, 9.181, 18.1], [5.863, 9.637, 15.566], [9.459, 0.459, 12.542], [8.45, 2.64, 14.532], [8.536, 0.181, 16.348], [2.811, 5.734, 15.282], [1.505, 5.521, 14.031], [6.228, 8.239, 16.632], [4.222, 3.355, 10.877], [2.673, 0.246, 16.304], [7.957, 0.986, 11.855], [4.458, 5.724, 14.551], [6.96, 1.644, 14.563], [3.636, 1.098, 15.092], [4.307, 2.089, 18.006], [9.69, 1.418, 14.032]]}, "structure_after_r2SCAN": {"cell_angstrom": [10.5, 10.5, 29.0], "elements": "Si O O O O O O Si O Si O O Si O Si Si O O O O O O O Si O Si Si Si O Si O O Si O Si O O O Si Si O O O O O O Si Si O O O O O O Si Si O O O O O Si Si O O O O Si O Si O Si Hf O O Hf O O Hf Hf Hf O O Hf O O Hf O O O O O O Hf Hf O O Hf O O O O O O O O Hf O O Hf O O Hf Hf O O Hf O O O O O O Hf O Hf O O O Hf O O O Hf Hf Hf Hf O O O O O Hf Hf O O Ca O Ge O O O Ge Ge O Ge O Ge Ca O O O O Ge O O", "tags": "1110101010101110100110010101011000111110100101100001110011010011010000012111122211122211212122121112111211122212212212112221211112122121212122221111111111111111111111", "positions_angstrom": [[7.244, 3.98, 11.985], [2.597, 10.181, 11.146], [2.3, 5.075, 11.51], [4.388, 4.452, 6.125], [2.134, 7.623, 11.097], [7.135, 4.186, 6.058], [2.43, 2.16, 12.003], [8.097, 5.47, 6.434], [6.429, 2.649, 11.681], [2.338, 1.19, 5.869], [6.376, 1.028, 9.83], [5.652, 2.505, 7.502], [5.185, 7.209, 9.593], [6.687, 6.66, 9.949], [0.899, 5.149, 12.43], [0.326, 8.301, 8.494], [8.183, 7.753, 11.841], [5.387, 7.601, 8.103], [7.51, 8.94, 7.036], [6.211, 9.662, 11.936], [4.165, 6.866, 12.355], [2.685, 3.723, 7.837], [7.8, 0.941, 7.627], [0.957, 2.446, 11.228], [9.202, 10.196, 5.481], [6.416, 0.856, 11.453], [0.176, 9.542, 5.812], [3.152, 6.401, 11.225], [9.549, 5.746, 5.733], [3.282, 0.758, 12.1], [-0.047, 6.43, 12.002], [5.148, 8.707, 5.841], [6.307, 1.23, 8.274], [0.181, 9.492, 7.426], [2.77, 8.868, 10.253], [6.075, 5.052, 12.428], [9.951, 8.092, 9.862], [4.103, 6.0, 9.952], [7.319, 5.315, 9.209], [5.132, 10.328, 6.097], [8.297, 3.763, 13.19], [1.743, 5.409, 5.897], [5.978, 4.854, 8.339], [0.271, 3.721, 11.983], [0.517, 6.892, 7.704], [3.516, 1.962, 9.484], [5.248, 6.153, 13.31], [0.481, 6.482, 6.13], [0.49, 7.967, 5.344], [2.345, 2.781, 5.412], [3.814, 0.568, 5.552], [4.364, 8.52, 10.136], [1.862, 8.792, 8.949], [0.141, 1.095, 11.385], [2.765, 4.144, 6.267], [6.256, 7.944, 6.772], [7.825, 4.463, 10.502], [6.224, 7.44, 13.605], [8.501, 5.274, 8.009], [4.787, 1.133, 11.863], [6.557, 0.323, 5.434], [7.849, 10.387, 6.365], [7.077, 8.552, 12.723], [10.238, 9.192, 12.354], [1.267, 0.123, 5.24], [1.055, 2.722, 9.629], [5.297, 0.058, 7.723], [2.272, 2.344, 8.583], [1.971, 1.234, 7.453], [5.749, 4.013, 6.948], [7.004, 6.656, 6.153], [9.77, 7.853, 11.502], [9.984, 1.714, 23.219], [2.172, 6.799, 16.027], [7.144, 3.398, 19.942], [0.589, 5.237, 19.491], [3.263, 0.101, 13.626], [3.586, 3.463, 23.646], [2.143, 6.962, 22.124], [4.734, 5.212, 23.212], [2.948, 3.303, 18.026], [9.696, 5.273, 17.862], [7.152, 7.015, 19.932], [9.982, 5.214, 23.228], [5.984, 5.212, 21.627], [6.026, -0.039, 23.593], [0.414, 1.732, 19.547], [1.888, 3.381, 19.939], [8.834, 6.965, 23.654], [4.638, 6.738, 19.299], [8.837, -0.03, 23.654], [1.833, -0.045, 20.014], [8.835, 3.462, 23.649], [4.732, 8.709, 23.218], [0.405, 8.646, 19.589], [0.733, 8.707, 21.642], [7.047, 1.65, 17.962], [8.46, 3.438, 18.107], [9.846, 6.893, 19.779], [0.777, 3.465, 23.592], [7.107, 5.164, 18.01], [4.636, 3.661, 19.173], [9.865, 3.535, 19.636], [3.261, 8.71, 21.83], [1.607, 8.759, 17.926], [8.642, 3.322, 16.004], [3.042, 7.162, 17.937], [8.513, 1.715, 21.83], [0.777, -0.036, 23.592], [7.399, 6.964, 22.12], [9.813, -0.085, 19.789], [3.585, 6.962, 23.644], [9.984, 8.713, 23.229], [5.88, 5.213, 19.561], [8.512, 8.716, 21.843], [3.258, 5.212, 21.829], [8.364, 0.016, 18.344], [0.74, 1.713, 21.636], [4.579, 0.121, 19.853], [7.084, -0.112, 19.961], [0.732, 5.217, 21.64], [3.264, 1.711, 21.835], [6.026, 3.469, 23.592], [5.718, 1.796, 19.407], [3.586, -0.04, 23.648], [5.586, 8.759, 19.601], [1.712, 1.677, 17.983], [4.718, 7.083, 16.467], [2.195, 5.242, 18.217], [7.4, -0.035, 22.126], [1.898, 7.094, 19.931], [8.511, 5.215, 21.839], [6.025, 6.958, 23.588], [8.428, 6.803, 18.234], [7.397, 3.465, 22.12], [3.072, 0.051, 18.421], [4.732, 1.712, 23.225], [9.505, 8.622, 17.967], [5.986, 1.718, 21.642], [2.903, 3.884, 16.081], [0.776, 6.964, 23.602], [5.987, 8.708, 21.635], [2.148, 3.462, 22.12], [2.149, -0.039, 22.121], [7.735, 7.26, 16.186], [4.125, 8.88, 18.221], [0.155, 8.833, 16.207], [7.967, 9.378, 13.836], [7.384, -0.032, 15.071], [9.533, 1.655, 18.043], [6.745, 8.839, 17.934], [5.711, 9.703, 15.502], [9.52, 0.349, 12.471], [8.448, 2.577, 14.497], [8.576, -0.249, 16.252], [2.704, 5.361, 15.193], [1.413, 5.223, 13.941], [6.189, 7.944, 16.469], [4.336, 3.328, 10.836], [2.84, -0.439, 16.251], [8.037, 0.817, 11.77], [4.333, 5.397, 14.39], [6.931, 1.551, 14.527], [4.037, -0.13, 15.209], [4.261, 1.609, 17.79], [9.615, 1.259, 14.011]]}, "run_times": ["melt and quench of 2 cells with the learned potential PET-MAD, 64 runs (166 atoms): 2,285 to 4,811 s each on 4 vCPUs (AMD EPYC, Intel Xeon).", "r²SCAN relaxation, 128 runs (166 atoms): 95 to 694 s each on 16 vCPUs (AMD EPYC, Intel Xeon).", "HSE06 single point, 4 runs (166 atoms): 393 to 558 s each on 16 vCPUs (AMD EPYC)."]}